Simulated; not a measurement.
{"material": "amorphous Hf₈₀Si₂₀ oxide", "family": "optical oxide films and glasses", "design": {"base": "Hf", "second": "Si", "second_percent": 20, "third": null, "third_percent": 0, "fourth": null, "fourth_percent": 0}, "nominal_atomic_percent": {"Hf": 26.67, "O": 66.67, "Si": 6.67}, "method": "One cell of this glass, which learned potentials quenched from the melt and DFT then relaxed. One cell's values scatter about the glass's. Springs kept the hot anions from pairing. So fast a quench leaves more disorder than a real glass has, and the composition may really crystallise or unmix. VASP then calculated the cells in r²SCAN+rVV10 at one k-point, without spin. A cell counts as relaxed if no force is over 0.15 eV/Å. A learned potential proposes how the ions follow a strain or a field, and directions in which it slides are pinned. That can leave one cell's modulus a fifth too high. The moduli are Voigt's averages, an upper bound. Neighbours are counted within 1.32 times the cation's usual distance to its three nearest anions, and their means are over the cations. The mean bond length averages each kind of bond's median. The formation energy is from the elements' crystals and molecules, whose runs had their own cutoff and k-meshes, with no correction. The electrons' responses are plain r²SCAN's. The spectrum is of independent electrons on a finer mesh, with the empty bands raised by HSE06's shift. Tauc's line is fitted where α is 30,000 to 200,000 per cm, and no gap is given where it ends well below the cells' lowest transitions. The index is at 633 nm, from ε∞ in a finite field, with that spectrum's dispersion.", "check_against_measurements": {"summary": "Against measurements on dense films and bulk glasses of oxides and oxynitrides, this method's mean error, and its root-mean-square error in a change, were: density 1% low and 5% (45 cases); Young's modulus 18% low and 21% (29 cases); index 1% high and 3% (34 cases); dielectric constant κ 3% low and 37% (76 cases); Tauc gap 13% low and 23% (31 cases, and 1 with no value). Over amorphous materials of all sorts, they were 1% high and 2% for 50 bond lengths, and 1% high and 13% for 53 coordination numbers. No formation energy or thermal conductivity was compared.", "properties": {"density": {"bar": "met", "least_change_taken_as_resolved": "12%"}, "Young's modulus": {"bar": "missed, with an error in a change of 21% (23% among films), against a bar of 11% and 64% for predicting no change", "least_change_taken_as_resolved": "26%"}, "refractive index": {"bar": "missed, with an error in a change of 4.1% among films, against a bar of 3.5% and 19% for predicting no change", "least_change_taken_as_resolved": "7%"}, "dielectric constant κ": {"bar": "missed, with an error in a change of 37% (45% among films), against a bar of 15% and 90% for predicting no change", "least_change_taken_as_resolved": "57%"}, "Tauc gap": {"bar": "missed, with an error in a change of 23%, against a bar of 9% and 39% for predicting no change", "least_change_taken_as_resolved": "26%"}, "mean bond length": {"bar": "missed, with an error in a change of 2.7% among films, against a bar of 2% and 22% for predicting no change", "least_change_taken_as_resolved": "4%"}, "mean coordination number": {"bar": "missed, with an error in a change of 13% (15% among films), against a bar of 10% and 69% for predicting no change", "least_change_taken_as_resolved": "17%"}}}, "atoms_in_the_cell": {"Hf": 27, "O": 68, "Si": 7}, "density_g_per_cm3": 8.235, "youngs_modulus_gpa": 166.088, "mean_coordination": 6.118, "mean_bond_length_angstrom": 2.049, "formation_energy_ev_per_atom": -3.581, "static_dielectric_constant": 14.771, "refractive_index": 2.0, "tauc_gap_ev": 5.722, "bulk_modulus_gpa": 131.539, "shear_modulus_gpa": 64.397, "electronic_dielectric_constant": 3.896, "hse06_gap_between_levels_at_gamma_ev": 5.699, "failures": [], "structure_from_the_learned_potential": {"cubic_cell_side_angstrom": 10.727, "positions_angstrom": {"Hf": [[3.003, 4.028, 9.436], [2.716, 5.462, 2.295], [1.561, 3.449, 4.416], [7.108, 1.401, 7.259], [4.328, 9.637, 6.836], [9.015, 6.31, 8.052], [10.374, 2.022, 1.67], [1.691, 6.809, 7.931], [9.262, 7.033, 4.908], [8.67, 3.773, 4.99], [7.687, 7.87, 0.214], [0.35, 7.567, 0.262], [3.391, 8.82, 2.294], [2.228, 10.271, 10.404], [4.939, 3.665, 4.433], [5.71, 6.884, 3.665], [1.284, 0.144, 6.612], [5.5, 5.392, 0.761], [5.328, 0.299, 9.977], [7.078, 2.09, 2.379], [3.842, 2.12, 1.648], [1.728, 7.48, 4.883], [4.045, 7.838, 9.831], [8.367, 3.205, 9.821], [8.685, 0.029, 10.153], [8.701, 5.02, 1.81], [6.536, 9.776, 4.274]], "O": [[10.273, 10.097, 6.157], [5.662, 0.094, 7.881], [5.229, 4.402, 9.699], [1.51, 1.192, 4.755], [6.977, 6.443, 1.854], [3.33, 7.167, 3.516], [7.003, 3.357, 7.968], [7.099, 3.939, 0.983], [3.939, 2.821, 8.21], [0.36, 6.807, 6.366], [10.698, 6.691, 9.098], [2.783, 0.498, 2.365], [1.881, 8.247, 9.55], [3.778, 9.836, 8.992], [5.848, 7.073, 10.349], [8.588, 10.42, 8.153], [0.957, 3.18, 2.554], [9.671, 1.757, 9.241], [8.5, 1.496, 0.84], [0.118, 0.402, 2.748], [5.229, 7.956, 5.579], [3.25, 0.772, 6.789], [1.385, 2.952, 9.842], [3.215, 3.239, 5.707], [0.038, 7.784, 3.936], [5.124, 5.594, 5.176], [4.941, 10.45, 5.115], [4.15, 9.49, 0.522], [3.545, 4.071, 0.762], [3.067, 6.478, 6.37], [1.608, 8.98, 1.189], [7.517, 7.819, 4.178], [3.109, 6.041, 9.264], [6.906, 9.8, 10.63], [8.1, 7.673, 9.102], [2.101, 9.436, 3.901], [7.136, 1.441, 9.409], [9.517, 9.103, 0.188], [7.595, 10.287, 5.936], [1.184, 0.163, 8.682], [2.221, 9.026, 6.551], [1.663, 5.434, 4.103], [4.539, 7.799, 7.84], [0.545, 0.848, 0.115], [9.232, 5.415, 3.678], [1.554, 4.675, 7.838], [9.281, 6.657, 0.827], [8.997, 2.912, 2.983], [9.696, 3.826, 0.505], [8.473, 2.158, 6.043], [0.725, 2.161, 7.547], [5.47, 2.295, 6.104], [5.363, 8.726, 2.874], [8.515, 5.481, 6.166], [4.956, 5.168, 2.727], [5.644, 1.582, 0.865], [6.914, 3.692, 4.0], [5.18, 2.054, 3.189], [8.789, 8.037, 6.709], [9.719, 4.187, 8.253], [3.247, 3.52, 3.219], [7.663, 5.206, 9.329], [5.716, 5.706, 7.469], [3.806, 6.895, 1.09], [1.199, 6.087, 1.227], [0.021, 3.805, 5.753], [3.437, 1.211, 10.529], [7.381, 0.323, 3.11]], "Si": [[8.846, 9.656, 6.759], [1.542, 0.187, 3.434], [4.73, 6.651, 6.52], [0.594, 1.65, 9.27], [0.29, 3.742, 7.386], [3.961, 2.216, 6.744], [6.3, 4.695, 8.521]]}}, "structure_relaxed_by_dft": {"cubic_cell_side_angstrom": 10.717, "positions_angstrom": {"Hf": [[2.989, 4.036, 9.43], [2.71, 5.449, 2.295], [1.564, 3.429, 4.406], [7.112, 1.393, 7.256], [4.328, 9.626, 6.832], [9.013, 6.312, 8.041], [10.367, 2.027, 1.661], [1.702, 6.837, 7.926], [9.25, 7.025, 4.903], [8.668, 3.771, 4.983], [7.674, 7.857, 0.218], [0.341, 7.573, 0.258], [3.382, 8.802, 2.29], [2.228, 10.266, 10.394], [4.94, 3.659, 4.425], [5.699, 6.88, 3.658], [1.283, 0.142, 6.602], [5.496, 5.375, 0.764], [5.335, 0.301, 9.975], [7.074, 2.095, 2.369], [3.83, 2.121, 1.648], [1.719, 7.455, 4.873], [4.05, 7.832, 9.831], [8.353, 3.2, 9.821], [8.683, 0.027, 10.15], [8.701, 5.015, 1.811], [6.525, 9.763, 4.265]], "O": [[10.26, 10.087, 6.151], [5.666, 0.09, 7.87], [5.211, 4.405, 9.687], [1.507, 1.192, 4.752], [6.976, 6.426, 1.856], [3.327, 7.154, 3.517], [6.986, 3.344, 7.978], [7.097, 3.929, 0.974], [3.923, 2.824, 8.203], [0.351, 6.797, 6.361], [10.695, 6.719, 9.083], [2.782, 0.493, 2.371], [1.891, 8.257, 9.553], [3.794, 9.829, 8.987], [5.846, 7.055, 10.341], [8.577, 10.404, 8.153], [0.991, 3.16, 2.526], [9.651, 1.757, 9.22], [8.489, 1.507, 0.836], [0.11, 0.404, 2.746], [5.225, 7.953, 5.576], [3.25, 0.764, 6.789], [1.382, 2.939, 9.845], [3.208, 3.227, 5.695], [0.034, 7.767, 3.915], [5.126, 5.587, 5.17], [4.924, 10.445, 5.1], [4.138, 9.489, 0.524], [3.544, 4.074, 0.765], [3.057, 6.461, 6.349], [1.605, 8.977, 1.192], [7.508, 7.816, 4.175], [3.097, 6.048, 9.269], [6.901, 9.785, 10.622], [8.089, 7.672, 9.091], [2.088, 9.416, 3.904], [7.132, 1.436, 9.407], [9.505, 9.086, 0.199], [7.581, 10.276, 5.928], [1.187, 0.164, 8.665], [2.214, 9.007, 6.565], [1.655, 5.42, 4.092], [4.504, 7.781, 7.833], [0.518, 0.83, 0.105], [9.238, 5.409, 3.677], [1.563, 4.68, 7.832], [9.275, 6.64, 0.813], [9.006, 2.917, 2.979], [9.695, 3.819, 0.506], [8.474, 2.155, 6.04], [0.721, 2.163, 7.539], [5.472, 2.296, 6.102], [5.356, 8.721, 2.867], [8.499, 5.469, 6.157], [4.95, 5.157, 2.727], [5.637, 1.577, 0.867], [6.916, 3.694, 3.987], [5.179, 2.066, 3.176], [8.774, 8.026, 6.704], [9.715, 4.199, 8.244], [3.246, 3.517, 3.22], [7.654, 5.205, 9.324], [5.706, 5.703, 7.462], [3.815, 6.892, 1.099], [1.208, 6.092, 1.217], [0.027, 3.805, 5.74], [3.434, 1.218, 10.524], [7.381, 0.331, 3.109]], "Si": [[8.831, 9.645, 6.754], [1.534, 0.177, 3.432], [4.718, 6.64, 6.508], [0.585, 1.647, 9.253], [0.294, 3.752, 7.374], [3.96, 2.213, 6.738], [6.291, 4.694, 8.514]]}}, "run_times": ["melt and quench on the learned potential PET-MAD-S 1.6, 4 runs (99 to 102 atoms): 4,720 to 8,307 s each on 4 vCPUs (AMD EPYC, Intel Xeon).", "r²SCAN+rVV10 relaxation in VASP, 6 runs (99 to 102 atoms): 295 to 596 s each on 16 vCPUs (AMD EPYC).", "r²SCAN response to a field in VASP, 4 runs (99 to 102 atoms): 1,277 to 1,875 s each on 16 vCPUs (AMD EPYC).", "r²SCAN+rVV10 force constants in VASP, 4 runs (99 to 102 atoms): 483 to 808 s each on 16 vCPUs (AMD EPYC, Intel Xeon).", "r²SCAN+rVV10 elastic constants in VASP, 5 runs (99 to 102 atoms): 859 to 2,600 s each on 16 vCPUs (AMD EPYC, Intel Xeon).", "HSE06 levels in VASP, 4 runs (99 to 102 atoms): 155 to 281 s each on 16 vCPUs (AMD EPYC, Intel Xeon).", "r²SCAN optical spectrum in VASP, 4 runs (99 to 102 atoms): 449 to 771 s each on 16 vCPUs (AMD EPYC, Intel Xeon).", "melt and quench on the learned potential PET-MAD-S 1.6 (with VASP's single points, to correct its pressure), 2 runs (102 atoms): 6,279 to 7,161 s each on 4 vCPUs (AMD EPYC).", "r²SCAN+rVV10 elastic constants in VASP, with no result: 1,302 s on 16 vCPUs (AMD EPYC)."]}